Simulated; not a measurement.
{"film": "amorphous Ga–Zn oxide (Ga:Zn = 5:1)", "defect": "two H in an oxygen vacancy", "method": "Plane-wave PAW DFT in VASP 6.6.1, with the potentials In_d, Ga_d_GW, Zn, O and H, at 450 eV, in a periodic amorphous cell of about 72 metal atoms, made self-consistent at the one k-point (¼, ¼, ¼). Each run begins with a rough one in PBEsol, which in a charged cell gives a BRMIX warning, as it starts from neutral atoms. Every run is a single point at a structure that r²SCAN relaxed in our DFT code, in a cell that a learned potential had quenched. A defect's structure is a minimum from a search about one site. It needn't be the lowest there, nor its charge the stable one. The cell has one defect for about 100 O, and a uniform background cancels any charge. Its O are matched to the perfect film's by the least movement, which also names any vacant site, and a distance from the defect is from the nearest of that site and its H. r²SCAN and LAK are meta-GGAs, and HSE06 is a screened hybrid. A shift is a core electron's binding energy, as XPS sees it, less its element's mean in the perfect cell. An initial-state shift has no hole, and is that of the depth of r²SCAN's 1s level, for the metals too. A shift with the hole comes from the cost in total energy of taking an electron from one atom's O 1s, In 3d, Ga 2p or Zn 2p shell and out of the cell, while the valence electrons relax, without spin, and the atoms and the other core electrons are held. That cost less the 1s level's depth is set against its mean over eight O, or two atoms of that metal, drawn at random from the perfect cell, and the difference is added to the initial-state shift. A defect's cell is aligned with the perfect one on the levels of the half of the atoms that lie furthest from the defect. The atoms described are any hydroxyl's O, the nearest metal to any H on metal and, where electrons are trapped, the nearby metal or pair of metals whose spheres gain most s electrons in r²SCAN. Beside an H, those must also match the metals that hold the electrons in our DFT code. If that leaves no O or no metal, the most changed one is added, which is that within 4 Å whose 1s level the defect moves most, up or down. In, Ga and Zn count as bonded to O within 2.65, 2.35 and 2.5 Å, and to H within 2.45, 2.2 and 2.25, and H to O within 1.3.", "film's_making": "The film is modelled by 8 cubic, periodic and stoichiometric cells of 174 atoms, with no surface and no hydrogen of their own. A learned potential cooled each from a melt, at 10 K/ps from 1,900 to 700 K, at no pressure. r²SCAN relaxed the cells to zero pressure, though a cube keeps a shear stress of about 1 GPa, and aged them: it put a vacancy (neutral, and +2) or a proton at each O, or a hydride beside each metal atom, relaxed, undid that and relaxed again, and kept any form that was over 0.04 eV lower with no O–O or metal–metal bond. A wider search can still find lower ones. A sputtered or ALD film isn't made so, and its structure may differ.", "known_errors": "An initial-state shift can have the wrong sign beside a defect: in our first 450 or so defects, r²SCAN's hole added 0.4 to 1.0 eV at a hydroxyl, and took 0.3 to 1.0 eV from a metal with trapped electrons, 0.2 ± 0.1 from a hydride's metal and 0.1 ± 0.2 from an O beside a vacancy. Beside a charged defect that was alone, with no free carriers, the shifts would be roughly 0.2 eV higher for each positive charge and lower for each negative one, which can be 100% of them, and that isn't added. The few drawn atoms leave the zero of the shifts with a hole unsure by about 0.04 eV, or 8% of a shift of 0.5 eV. In five defects' cells, a cutoff of 600 eV or four k-points moved r²SCAN's shifts by at most 0.01 eV, or 2% of their mean size. Between gases, such shifts were within about 5% of those of PySCF with all electrons, though each metal had only two or three gases. No larger cell was tried, and no second code has repeated a film.", "lab_check": "Against hydroxyls' measured O 1s shifts in eight crystalline hydroxides and oxyhydroxides, r²SCAN's were 14% (0.16 eV) off on average, mostly too small, which passes our bar of 25%. LAK's and HSE06's were 12% off. In amorphous InGaZnO₄, ZnGa₂O₄ and ZnAl₂O₄, seven separations of O 1s from a metal's line, less the same in that metal's own oxide, were 92% (0.23 eV) off in r²SCAN, which misses that bar, though the sources themselves scatter by 0.1 to 0.3 eV. The shifts of metal–metal bonds in GaSe and InSe had the right sign and were 33% too small, but are too few for a test. No shift at a vacancy or a hydride was checked.", "series": "XPS shifts: pairs of H in oxygen vacancies in amorphous Ga–Zn oxide (Ga:Zn = 5:1)", "cell": {"name": "cell 4, site 169", "atoms_with_no_defect": "Ga60 Zn12 O102", "side_Å": 12.78, "film's_density_g/cm³": 5.2}, "charge": "0", "hydrogen_is": "two H on metals", "metals_about_the_vacant_site_in_the_perfect_film": "Ga3", "atoms_within_4_Å_of_the_defect_or_described_below,_by_their_numbers_in_this_cell,_xyz_in_Å": "the vacant site: -0.55 1.28 0.37; H 173: 0.00 0.00 0.00; H 174: -0.75 2.37 0.05; Ga 53: -2.17 2.23 0.60; Ga 37: -1.19 -0.67 0.71; O 127: 1.10 3.56 -0.63; O 132: -2.78 0.45 0.73; Ga 46: 1.45 2.76 1.03; O 120: 2.09 1.32 0.09; O 98: -1.01 -0.09 2.68; O 115: 0.49 2.63 2.55; O 172: -1.91 -1.81 -0.92; O 129: -3.45 2.99 -0.48; O 78: -2.23 2.83 2.42; O 163: -0.76 -2.50 1.15; Ga 59: -0.78 1.60 3.36; O 119: 2.86 -1.31 -0.65; Ga 11: 2.03 1.95 -1.66; O 103: 0.74 2.21 -2.99; O 168: -1.81 5.45 0.98; Ga 24: 3.34 -0.05 0.60; O 87: 2.61 -0.57 2.20; Ga 54: -0.97 -3.39 -0.68; Ga 16: -1.92 4.67 2.67; Ga 14: 1.40 5.31 -0.79; O 102: 0.78 -3.48 -1.25; O 114: -1.89 4.47 -2.91; Zn 67: -0.28 3.65 -3.52; Ga 1: -3.59 4.63 -1.26; Zn 64: 2.40 -3.02 -0.04; Zn 63: -4.36 1.25 -0.97; O 160: 2.61 0.53 -2.87", "about_this_form": ["The perfect film here is a lower form of the cell, to which the search for this defect led, though the drawn atoms are the first form's."], "atoms": [{"line": "O 1s of atom 120", "is": "the most changed O within 4 Å", "neighbours_(and_how_many_O_each_metal_has)": "Ga at 1.83 Å (4 O), Ga at 1.87 Å (5 O), Ga at 1.93 Å (5 O)", "from_the_defect_Å": 2.48, "in_the_perfect_film": "Ga at 1.83 Å (5 O), Ga at 1.83 Å (5 O), Ga at 1.91 Å (5 O)", "moved_from_there_Å": 0.13, "initial-state_shift_in_r²SCAN_eV": -0.1, "of_which_the_change_from_the_perfect_film_eV": 0.35, "shift_with_the_hole_eV": {"r²SCAN": -0.02, "LAK": -0.04, "HSE06": -0.02}}, {"line": "Ga 2p of atom 37", "is": "the nearest metal to an H on metal", "neighbours": "O at 1.94, 1.95, 2.06 and 2.12 Å; H at 1.53 Å; nearest metal Ga at 3.06 Å", "from_the_defect_Å": 1.53, "in_the_perfect_film": "O at 1.90, 1.94, 1.95, 2.00 and 2.11 Å; nearest metal Ga at 2.78 Å", "moved_from_there_Å": 0.19, "initial-state_shift_in_r²SCAN_eV": -0.4, "of_which_the_change_from_the_perfect_film_eV": -0.63, "shift_with_the_hole_eV": {"r²SCAN": -0.49, "LAK": -0.48, "HSE06": -0.54}}, {"line": "Ga 2p of atom 53", "is": "the nearest metal to an H on metal", "neighbours": "O at 1.84, 1.89 and 1.92 Å; H at 1.52 Å; nearest metal Zn at 2.87 Å", "from_the_defect_Å": 1.52, "in_the_perfect_film": "O at 1.81, 1.84, 1.89 and 1.89 Å; nearest metal Ga at 2.78 Å", "moved_from_there_Å": 0.14, "initial-state_shift_in_r²SCAN_eV": -0.1, "of_which_the_change_from_the_perfect_film_eV": -0.2, "shift_with_the_hole_eV": {"r²SCAN": -0.2, "LAK": -0.22, "HSE06": -0.24}}], "other_atoms_within_4_Å": {"columns": "the atom (and its neighbours), its distance from the defect in Å, its initial-state shift in r²SCAN, and the change in that from the perfect film, in eV", "rows": ["O 127 (Ga3) 2.31 0.06 0.27", "O 132 (Ga3Zn) 2.41 -0.12 0.07", "Ga 46 (4 O, was 5 O) 2.44 -0.19 0.28", "O 98 (Ga3) 2.72 -0.49 -0.21", "O 115 (Ga2Zn) 2.77 -0.39 0.14", "O 172 (Ga3) 2.79 -0.36 -0.28", "O 129 (Ga2Zn) 2.82 -0.01 -0.27", "O 78 (Ga4) 2.83 0.62 -0.16", "O 163 (Ga3Zn, was Ga3) 2.86 -0.03 0.06", "Ga 59 (5 O) 3.01 -0.04 -0.07", "O 119 (Ga2Zn) 3.21 -0.70 0.10", "Ga 11 (5 O) 3.27 -0.08 0.07", "O 103 (Ga2Zn) 3.39 0.00 0.02", "O 168 (Ga3) 3.39 -0.12 -0.22", "Ga 24 (5 O) 3.40 -0.78 0.23", "O 87 (Ga3, was Ga2) 3.46 -0.39 0.26", "Ga 54 (5 O) 3.59 -0.37 -0.06", "Ga 16 (4 O) 3.68 -0.09 -0.07", "Ga 14 (4 O) 3.74 0.40 0.07", "O 102 (Ga2Zn) 3.78 0.05 0.16", "O 114 (Ga2Zn, was Ga3Zn) 3.80 0.24 -0.13", "Zn 67 (4 O) 3.82 0.42 -0.05", "Ga 1 (4 O, was 5 O) 3.85 0.38 -0.12", "Zn 64 (4 O) 3.86 -0.01 0.16", "Zn 63 (5 O) 3.92 -0.35 -0.12", "O 160 (Ga3) 3.92 -0.40 0.01"]}, "initial-state_shifts_in_r²SCAN_of_the_cell's_101_O": {"mean_change_from_the_perfect_film_of_the_16_within_4_Å_eV": 0.01, "greatest_eV": {"here": 0.79, "at_the_same_sites_in_the_perfect_film": 0.78}, "number_over_+0.8_eV": {"here": 0, "at_the_same_sites_in_the_perfect_film": 0}}, "mean_seconds_for_one_hole_on_16_vCPUs,_with_the_last_two_starting_from_r²SCAN's_orbitals": {"the start in PBEsol": 261, "r²SCAN": 334, "LAK": 330, "HSE06": 2678}, "run_times": ["r²SCAN ground state, with core levels and field gradients, in VASP, 2 runs (174 to 175 atoms): 553 to 620 s each on 16 vCPUs (Intel Xeon).", "single points with a core hole in r²SCAN, then LAK, then HSE06, in VASP, 3 runs (175 atoms): 2,938 to 3,977 s each on 16 vCPUs (AMD EPYC, Intel Xeon).", "LAK ground state, with core levels and field gradients, in VASP (175 atoms): 571 s on 16 vCPUs (Intel Xeon).", "HSE06 ground state, with core levels and field gradients, in VASP (175 atoms): 3,490 s on 16 vCPUs (AMD EPYC)."]}